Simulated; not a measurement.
{"formula": "CaSn(BO3)2", "space_group": "R-3", "property": "point defect", "of": {"defect": "Al on Sn's site"}, "method": {"name": "r²SCAN supercell at one k-point, searched from several starting structures in PBEsol, relaxed in VASP, given its energies by single points in our DFT code, corrected for its size, and set against HSE06's band edges", "program": "VASP 6.6.1 for the supercells' structures, with our DFT code for their energies, our DFT code for the band edges and the permittivity, and pydefect 0.10.1 for the correction", "known_error": "Twenty-four acceptors' levels were 0.26 eV from measured ones on average, and mostly too deep, and localised holes were up to 0.8 eV too deep; formation energies were 0.5 eV off for Schottky and Frenkel pairs, nearly all in halides, and a like calculation of neutral oxygen vacancies was 0.8 eV off. All those tests but the oxygen vacancies' had VASP's energies for the supercells, and not our DFT code's. The cells weren't relaxed again in our DFT code, which would usually change the energies only slightly. A capture's relaxation and emission peak are more sensitive to that."}, "notes": ["Charges from +1 to −1 were calculated, in a supercell of 80 atoms whose images lie 9.7 Å apart. There, at one mean-value k-point, away from Γ, VASP relaxed eight defect structures with PBEsol, and then, with r²SCAN, the best at each charge that the defect held. A relaxation stops, often at its first step in the second functional, once it is predicted to gain under 4 meV more in the first or 8 meV in the second, and that gain is counted. One that runs out of steps may have up to 50 meV left. The size correction (after Kumagai and Oba) uses a static permittivity of 7.6 to 9.0 by axis.", "The remaining notes are on the crystal's structure and ground state.", "The gap in r²SCAN is typically 20 to 30% too narrow, by our tests."], "caution": "Some of these results are doubtful; see the notes after them.", "values": {"host_band_gap_eV": 5.88, "stable_charges": [0, -1], "further_charges_may_be_stable": true, "transition_levels": [{"charges": "0/-1", "above_valence_band_eV": 1.8, "below_conduction_band_eV": 4.08, "kind": "hole localised at the defect"}], "formation_energy_with_fermi_level_at_valence_band_top_eV": {"0": 1.58, "-1": 3.38}, "formation_energy_with_fermi_level_in_mid_gap_eV": 0.44, "growth_for_these_energies": {"favours_the_defect": "most", "chemical_potentials_from_elements_at_0_K_eV": {"Al": -6.62, "Sn": -3.57}, "in_equilibrium_with": ["O₂ gas at 1000 K and 1 bar", "solid CaB₂O₄ from the Materials Project", "solid Al₂O₃ from the Materials Project"]}, "unpaired_electrons": {"0": 1, "-1": 0}, "capture_of_a_carrier": {"charge_before": 0, "captures": "electron", "zero_phonon_line_eV": 4.08, "relaxation_energy_eV": 1.38, "mean_phonon_energy_meV": 91, "huang_rhys_factor": 15.2, "classical_barrier_to_nonradiative_capture_eV": 1.33, "emission_peak_if_radiative_eV": 2.7, "emission_width_at_300_K_eV": 0.86}}, "structure": {"cell": {"a": 4.868, "c": 16.104}, "sites": [["Ca", "3a", 0, 0, 0], ["Sn", "3b", 0, 0, 0.5], ["B", "6c", 0, 0, 0.2396], ["O", "18f", 0.0292, 0.7331, 0.2419]], "relaxed_in": "r²SCAN", "starting_structure": "a measured one from the Crystallography Open Database"}, "ground_state": {"method": "r²SCAN", "program": "our DFT code", "energy_above_hull_meV_per_atom": 0, "magnetic_order": "none"}, "notes_on_the_results": {"notes": ["Aligned by the mean electrostatic potential, HSE06's valence-band top lies 0.85 eV below r²SCAN's, and its conduction-band bottom 0.27 eV above r²SCAN's, whose gap is 4.75 eV with the supercell's settings. These values leave out spin–orbit coupling, which hardly changes the ground state's gap. Unless it is said below, a deep level stays put while those edges move, so its depth changes by that edge's shift.", "The formation energies and levels are from single points in our DFT code with r²SCAN, at the same k-point, on the structures that VASP relaxed: the perfect cell's and the defect's at charges of +1, 0 and −1, and also as the trapped hole distorts it. The elements' energies are our DFT code's too, as the chemical potentials are. The structures, the spins, the orbitals that decide which states count and the relaxation that follows a capture are VASP's. So are r²SCAN's own gap and band edges above, and the energy by which the perfect crystal traps a carrier, which therefore compares only roughly with the energies here.", "At the level (0/−1) the hole is localised on a single O (one with 1 Al, 1 B and 1 Ca neighbours). Its energy is taken from the orbital that it empties, in the distorted cell with that orbital filled, since r²SCAN would spread it out, and moves with the valence-band top from r²SCAN to HSE06. It isn't known whether the defect can turn positive, since no starting structure put a second hole into the first one's distortion.", "At a charge of −1, it has 6 O at 1.94 Å, where Sn had 6 O at 2.06 Å. At a charge of 0 the defect has the localised hole. 76% of its orbital is on one O, with 13% in all on two more O nearby. The first O's bond to B, of 1.36 Å, lengthens by 0.05 Å, its bond to Al, of 1.94 Å, lengthens by 0.28 Å, and its bond to Ca, of 2.37 Å, lengthens by 0.19 Å.", "At a charge of 0 the defect can capture an electron from the conduction-band bottom, which frees 4.08 eV. The atoms then move, by 2.4 amu^½ Å in mass-weighted distance, and give 1.38 eV to phonons, so the emission peaks at 2.70 eV. Of that relaxation, 0.41 eV is the correction for the cell's size, mostly for the ions' polarisation beyond it. The motion and its forces are only those within the cell. By the forces that set off that motion, the phonons' mean energy is 91 meV, and so the Huang–Rhys factor is 15. That makes the band 0.83 eV wide at half its height in the cold, and 0.86 eV at 300 K. The two states' parabolas cross 1.3 eV up, which is the classical barrier to capture without light. Any error in HSE06's gap passes into these energies. Stiff modes rule the phonons' mean energy, so the Huang–Rhys factor is a lower bound. The electron is taken from its band's edge, though by this method it first traps itself in this crystal, by 0.70 eV, which would lower the zero-phonon line by as much. In our tests in GaN, this method's emission peaks were 0.15 to 0.9 eV too low.", "These further numbers aren't settled. A state at a charge of +1 isn't counted, since this method can't put a further, loosely held hole on the same footing as the trapped first one. If it is counted, then by r²SCAN's own states, at +1, 0 and −1, without the trapped one, (+1/0) lies 0.68 eV above the valence-band top.", "By this method a hole also traps itself in the perfect crystal, by 0.75 eV, so no more than the rest of its depth binds it to the defect.", "O₂ is taken as no richer than at 1000 K and 1 bar, and all else is at 0 K. With the Fermi level less than 2.51 eV below the conduction-band bottom its energy is below zero, so it would form until it had pushed the Fermi level back.", "Only the nearest neighbours are listed, so longer bonds may be left out. HSE06 often makes so wide a gap too narrow, by a few tenths of an eV or, in the widest, by over 2 eV, so levels may lie further from one edge or both than is given, and one just inside the true gap may be missed. The edges' error also passes into the formation energies of charged states, and of those with a shallow or localised carrier."]}, "run_times": {"this_property": ["Our DFT code, r²SCAN single point (10 atoms, 98 k-points): 6 s on 4 vCPUs (AMD EPYC).", "Our DFT code, HSE06 single point (10 atoms, 4×4×4 k-mesh): 11 s on 16 vCPUs (AMD EPYC).", "Our DFT code, r²SCAN single point with band energies (10 atoms, 196 k-points, bands at 4 k-points): 8 s on 4 vCPUs (AMD EPYC).", "Our DFT code, r²SCAN DFPT Γ-point phonons, permittivity and Born charges with their ground state (10 atoms, 98 k-points, further k-points of its own for the field's response): 12 s on 16 vCPUs (AMD EPYC).", "pydefect, finite-size charge corrections, 14 runs: 2 to 4 s each on 4 vCPUs (Intel Xeon), summing to 35 s.", "Our DFT code, r²SCAN single point, 5 runs (80 atoms, 1 k-point): from 27 s (charged cell) to 47 s (spin-polarised) on 4 vCPUs (Intel Xeon), summing to 2.9 min.", "Our DFT code, r²SCAN single point with band energies (10 atoms, 196 k-points, bands at 18 k-points): 7 s on 4 vCPUs (Intel Xeon).", "Its runs, timed or not, include those on the perfect crystal, and any on an element, but not those behind its hull of competing phases."]}}